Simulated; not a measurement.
{"formula": "Cu3TaTeS3", "space_group": "R3m", "property": "large polarons", "method": {"name": "r²SCAN, by Fröhlich's model and Feynman's solution of it, from the band masses, the Born charges and the vibrations at Γ", "program": "dft", "known_error": "In our tests on six simple semiconductors and halides, the electrons' coupling lay within 20% of the value that follows from measurements in five (listed by Devreese, arXiv:cond-mat/0004497) and was half of it in CuCl (whose measured phonon we took from memory), and holes, edges of d or f bands and compounds of Pb, Bi or Po weren't tested."}, "notes": ["Spin–orbit coupling is left out. Where an edge is made of the levels of Ta or Te, other than s levels, it can change that carrier's mass severalfold, and the other values change with the mass.", "Masses are in electron masses, at the polar phonons' energy from each band edge, and α is the Fröhlich coupling. The model leaves out short-range forces, which can trap a carrier whatever its α.", "Here k is in the reciprocal vectors of the cell that is given.", "The remaining notes are on the crystal's structure and ground state.", "r²SCAN puts Cu's and Ag's filled d levels too high, so such a compound's gap is typically 0.6 to 1.1 eV too narrow, and can close."], "structure": {"cell": {"a": 8.073, "c": 9.37}, "sites": [["Cu", "9b", 0.1631, 0.8369, 0], ["Ta", "3a", 0, 0, 0.1708], ["Te", "3a", 0, 0, 0.4526], ["S", "9b", 0.1788, 0.8212, 0.7524]], "relaxed_in": "r²SCAN", "starting_structure": "a calculated one, made by putting other elements into a structure from the Materials Project or the Crystallography Open Database and relaxing it with the learned potential PET-OMat"}, "values": {"electron_frohlich_coupling": 0.139, "electron_polaron_binding_meV": 5.9, "electron_polaron_mass_m_e": 1.2, "hole_frohlich_coupling": 0.102, "hole_polaron_binding_meV": 4.3, "hole_polaron_mass_m_e": 0.73, "mean_longitudinal_polar_phonon_meV": 42}, "ground_state": {"method": "r²SCAN", "program": "dft", "energy_above_hull_meV_per_atom": 0, "magnetic_order": "none"}, "notes_on_the_results": {"notes": ["ε∞ is 6.53 and ε₀ is 6.82, and 1/ε∞ − 1/ε₀, as a mean over directions, is 0.00667. The longitudinal polar modes that screen most lie between 28 and 52 meV.", "Electrons, at the zone-boundary point k = (0.5, 0, 0.5): the conductivity mass is 1.2, and α uses ⟨√m⟩² = 1.3. Summed over the polar modes, α is 0.14, and with a mean phonon of 42 meV the length √(ħ/2mω) is 8.4 Å. The polaron is bound by 5.9 meV, and its mass is 1.2. With the band's anisotropy, the coupling is taken to add to the polaron's mass as α = 0.16 would in a round band. By direction and band, the masses run from about 0.74 to 3.3 or more, so one mass stands for them only roughly.", "Holes, at the zone-boundary point k = (0, 1, 0.5): the conductivity mass is 0.72, and α uses ⟨√m⟩² = 0.69, over 2 bands. Summed over the polar modes, α is 0.10, and with a mean phonon of 42 meV the length √(ħ/2mω) is 11.4 Å. The polaron is bound by 4.3 meV, and its mass is 0.73."]}, "run_times": {"this_property": ["r²SCAN DFPT Γ-point phonons, permittivity and Born charges with their ground state (8 atoms, 108 k-points, further k-points of its own for the field's response): 36 s on 16 vCPUs (AMD EPYC).", "r²SCAN single point with band energies, 2 runs (8 atoms, 54 k-points): 17 s (bands at 56 k-points) and 24 s (bands at 98 k-points) on 4 vCPUs (AMD EPYC).", "Together these used 12 vCPU-minutes."]}}